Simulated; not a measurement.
{"formula": "ZnSe", "space_group": "F-43m", "property": "the optical frequencies, with the atoms that move in each", "method": {"name": "lattice dynamics at Γ, starting from the crystal as relaxed in RPBE", "program": "our DFT code", "run_in": "RPBE", "as_run": ["Our DFT code calculated the vibrations at Γ by perturbation theory in RPBE, for the relaxed crystal."], "in_general": "The harmonic frequencies at the zone centre of the primitive cell are calculated in the ground state's own method and magnetic order, for a metal or an insulator. They leave out the longitudinal shift, anharmonicity and the rest of the zone, so they can't show that a crystal is stable. Against 15 or more crystals' measurements, r²SCAN's and HSE06's highest frequency was typically 2 or 3% off, more if soft. Our DFT code gives the force constants, or VASP the forces on displaced atoms, from which our own scripts take them. The scripts impose the crystal's symmetry and the acoustic sum rule, and find the modes."}, "notes": ["Our DFT code calculated the vibrations at Γ by perturbation theory in RPBE, for the relaxed crystal."], "values": {"lowest_optical_vibration_at_Γ_in_cm⁻¹": 184, "highest_vibration_at_Γ_without_the_longitudinal_shift_in_cm⁻¹": 184}, "structure": {"cell": {"a": 5.808}, "sites": [["Zn", "4a", 0, 0, 0], ["Se", "4c", 0.25, 0.25, 0.25]], "relaxed_in": "RPBE", "starting_structure": "a measured one from the Crystallography Open Database"}, "notes_on_the_results": {"notes": ["Optical vibrations at Γ in cm⁻¹: 184 (×3). Its kinetic energy is 55% Zn and 45% Se. In a polar crystal these are the transverse frequencies.", "Each element's frequency in cm⁻¹, if one of its atoms moved in every primitive cell, all in step, with the other atoms held, as a root mean square over sites and directions: Zn 136 and Se 124. The root mean square of all the frequencies at Γ, with the three acoustic ones as zero, is 130 cm⁻¹."]}, "run_times": {"this_calculation": ["Our DFT code, RPBE DFPT Γ-point phonons with their ground state (2 atoms, 432 k-points): 5 s on 4 vCPUs (Intel Xeon)."]}}